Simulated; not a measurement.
{"formula": "In8Ga6Sn", "space_group": "R-3", "property": "orbital make-up of the electronic states", "method": {"name": "r²SCAN, with Löwdin's projections of the states", "program": "our DFT code", "known_error": "In our tests on 61 crystals, our DFT code and VASP agreed within 0.05 eV on a centre and 1 point on a share nine times in ten, but another choice of orbitals often changes a share by 10 to 60% of itself, and typically moves a centre by 0.1 eV, or by 0.3 for an early metal's d and 0.7 for a metal's p."}, "notes": ["Our DFT code projects the states on free atoms' orbitals, made orthogonal by Löwdin's method, and our own script averages over energy, so counts and shares are approximate.", "A shell's centre is the mean energy of the middle 80% of its filled states, over all its element's atoms, and its marks are the means around their 10% and 90% points. Its count includes its share of the bonds, so a formally empty shell has one too.", "Energies are from the Fermi level, and states are counted down to −17 eV. A shell may have gaps between its marks, so its centre is a mean and needn't be a level. Weight in a distant band can pull a mark far out, and the centre too.", "Densities of states are of both spins, and are converged to about 5%, except beside narrow peaks and in dips. Those at the Fermi level are averaged over about 0.1 eV, so beside a steep edge they take in its tail.", "The rest of the states lies in shells that aren't named, such as most elements' outer s, or in no orbital, as between the atoms.", "These states are calculated without spin–orbit coupling, which would split In 5p and Sn 5p.", "The remaining notes are on the crystal's structure and ground state.", "r²SCAN puts grey tin, the reference for Sn, about 0.1 eV per atom too far below white tin, the metal (against the real difference in Mehl et al., arXiv:2010.07168). So a metal's formation energy can be about 0.1 eV too high for each Sn atom, as our fit to measured intermetallics also finds, with a wide scatter. That changes its energy above the hull only where elemental Sn is a competing phase."], "structure": {"cell": {"a": 9.323, "c": 14.266}, "sites": [["In", "6c", 0, 0, 0.2204], ["In", "18f", 0.0221, 0.3828, 0.5722], ["Ga", "18f", 0.0052, 0.1757, 0.4092], ["Sn", "3a", 0, 0, 0]], "relaxed_in": "r²SCAN", "starting_structure": "a calculated one from the Alexandria database"}, "values": {"filled_shells": {"In 5s": {"electrons_per_atom": 1.2, "centre_eV": -4.88, "lower_mark_eV": -8.8, "upper_mark_eV": -1.2}, "In 5p": {"electrons_per_atom": 1.7, "centre_eV": -3.66, "lower_mark_eV": -8.5, "upper_mark_eV": -0.6}, "Ga 4s": {"electrons_per_atom": 1.3, "centre_eV": -5.45, "lower_mark_eV": -9.6, "upper_mark_eV": -1.4}, "Ga 4p": {"electrons_per_atom": 1.8, "centre_eV": -3.81, "lower_mark_eV": -8.5, "upper_mark_eV": -0.6}, "Sn 5s": {"electrons_per_atom": 1.4, "centre_eV": -6.84, "lower_mark_eV": -9.5, "upper_mark_eV": -2.0}, "Sn 5p": {"electrons_per_atom": 2.5, "centre_eV": -3.06, "lower_mark_eV": -7.0, "upper_mark_eV": -0.6}}, "states_at_the_fermi_level_per_eV_per_atom": 0.45, "mean_states_per_eV_per_atom_in_ranges_from_the_fermi_level": {"−1.5 to 0 eV": 0.41, "−0.3 to 0 eV": 0.39, "0 to 0.3 eV": 0.43, "0 to 1.5 eV": 0.42}, "shares_at_the_fermi_level_percent": {"In 5p": 38, "Ga 4p": 28, "In 5s": 15, "Ga 4s": 10, "Sn 5p": 6, "Sn 5s": 1, "the rest": 2}, "states_at_the_fermi_level_per_eV_per_atom_of_its_element": {"In 5s": 0.12, "In 5p": 0.32, "Ga 4s": 0.11, "Ga 4p": 0.31, "Sn 5s": 0.086, "Sn 5p": 0.42}}, "ground_state": {"method": "r²SCAN", "program": "our DFT code", "energy_above_hull_meV_per_atom": 83, "magnetic_order": "none"}, "notes_on_the_results": {"notes": ["Within 1.5 eV of the Fermi level the density of states, per eV and atom and averaged over about 0.1 eV, is highest (0.47) at the upper end of that range. Within 1.5 eV of the Fermi level it is lowest (0.37) at −1.05 eV."]}, "run_times": {"this_property": ["Our DFT code, r²SCAN single point with density of states (15 atoms, 5×5×5 k-mesh, 10×10×10 k-mesh for the density of states): 34 s on 16 vCPUs (AMD EPYC)."]}}